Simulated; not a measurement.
{"formula": "Ti2Pd2InSb", "space_group": "I-42d", "property": "refractive index and optical absorption", "method": {"name": "r²SCAN by independent particles, moved to HSE06's gap, without excitons, local fields, phonons or spin–orbit coupling", "program": "dft", "known_error": "In our tests on 54 crystals with direct gaps over 1.2 eV, it missed the refractive index measured below the gap by 3% on average, while Abbe numbers were about a quarter too high, and absorption near the edge was often only half the measured."}, "notes": ["If p, d or f levels of Sb form a band edge, spin–orbit coupling mixes them, which can brighten a weak or forbidden transition, though not one that parity forbids.", "The onsets share the error of HSE06's gap. In our tests on nine compounds of Pd, Pt or Ir without moments, none an oxide, fluoride or chloride, HSE06 missed the measured gap by 0.3 eV on average, either way.", "The remaining notes are on the crystal's structure and ground state.", "In an intermetallic compound, boride, carbide or silicide of a transition metal, the gap in r²SCAN can be too wide as well as too narrow."], "structure": {"cell": {"a": 6.166, "c": 12.382}, "sites": [["Ti", "8c", 0, 0, 0.2454], ["Pd", "8d", 0.256, 0.25, 0.125], ["In", "4a", 0, 0, 0], ["Sb", "4b", 0, 0, 0.5]], "relaxed_in": "r²SCAN", "starting_structure": "a calculated one from the Open Quantum Materials Database"}, "values": {"refractive_index_at_long_wavelengths": 4.71, "electronic_permittivity": 22.2, "refractive_index_at_589_nm": 3.93, "refractive_index_at_589_nm_by_polarisation": {"across c": 4.01, "along c": 3.76}, "birefringence_at_long_wavelengths": 0.003, "birefringence_at_589_nm": 0.249, "abbe_number": null, "onset_of_direct_absorption_at_1_per_μm_eV": 0.98, "onset_above_band_gap_eV": 0.25, "onset_of_direct_absorption_at_10_per_μm_eV": 1.36, "direct_absorption_at_589_nm_per_μm": 66, "efficiency_of_an_ideal_solar_cell_0.5_μm_thick_by_direct_absorption_percent": 20.2}, "ground_state": {"method": "r²SCAN", "program": "dft", "energy_above_hull_meV_per_atom": 7, "magnetic_order": "none"}, "notes_on_the_results": {"notes": ["Every transition is moved up by 0.18 eV, which makes the least direct gap 0.73 eV, as in HSE06. That is also its band gap.", "The transition across r²SCAN's least direct gap, at Γ, is forbidden or nearly so: its Kane energy 2|p|²/m is under 0.01 eV. The first transition at that point whose mean Kane energy is 1 eV or more lies 1.28 eV higher.", "The polarisations' onsets lie close together: their spread, from where one reaches 1 per μm to where all do, is 0.07 eV.", "Up to 8 eV, the mean ε₂, smoothed, has a peak of 36 at 1.7 eV.", "Light of 589 nm lies above the direct gap, so the index there is the real part of a complex one, which we haven't tested and which can change fast with the wavelength. The mean index doesn't rise from 656 nm to 486, where it is 5.02 and 3.54, so it has no Abbe number.", "Sunlight (AM1.5G) offers 59.2 mA/cm² above the band gap of 0.73 eV, of which a film 500 nm thick on a mirror, with no reflection at its front, absorbs 49.3. With only the radiative loss of a perfect absorber with that gap, a film's efficiency would be 20.2%."]}, "run_times": {"this_property": ["HSE06 single point with band energies (12 atoms, 75 k-points, bands at 5 k-points): 67 s on 16 vCPUs (AMD EPYC).", "r²SCAN single point with independent-particle optics, 2 runs (12 atoms, 147 k-points): 38 s (1 k-point for the optics, 58 empty bands) and 13 min (86 empty bands) on 4 vCPUs (AMD EPYC).", "Together these used 72 vCPU-minutes."]}}